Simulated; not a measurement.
{"formula": "MgInVO4", "space_group": "P4_1", "property": "relaxed structure and formation energy", "method": {"name": "r²SCAN+U (U = 1 eV on V)", "program": "dft", "known_error": "On oxides and halides with a U in our tests, it missed measured formation enthalpies by 0.03 eV per atom and volumes by 1% on average. Its competing phases and elements may have used any of our builds. Put on one zero, their energies agreed within 0.13 meV per atom in nine of ten, but about one magnetic run in fifty ended in another state."}, "notes": ["A learned potential took the relaxation's first steps, and DFT finished it. No distortion of lower symmetry was looked for, except any that an order of spins or orbitals brings, so the crystal may be unstable against one.", "The hull is built from a list of measured and predicted phases of these elements, in the same method. Most of those were relaxed by a learned potential and then loosely by DFT, which in a few left the potential's cell as it was.", "The energies of the metals with a U, and of O₂, F₂ and Cl₂, each have a shift that is fitted to measured formation enthalpies.", "A label such as O1 counts that element's sites, in the structure's order.", "The formation energy is relative to hcp Mg, tetragonal In, V's fitted energy and O₂'s fitted energy.", "Our list of phases has no other structure of this formula, so none was compared.", "In our tests on oxides, the gap in r²SCAN with a U missed measured ones by 0.5 eV on average, and was about as often too wide as too narrow.", "r²SCAN+U can choose the wrong magnetic order, or give one to a crystal that really has none.", "With a U, an order of the d orbitals can distort a crystal far more than it really does."], "caution": "Some of these results are doubtful; see the notes after them.", "structure": {"cell": {"a": 6.179, "c": 8.61}, "sites": [["Mg", "4a", 0.2487, 0.2499, 0], ["In", "4a", 0.0009, 0.7399, 0.1243], ["V", "4a", 0.2633, 0.5005, 0.376], ["O", "4a", 0.0239, 0.2597, 0.3744], ["O", "4a", 0.0282, 0.7338, 0.3764], ["O", "4a", 0.2571, 0.495, 0.609], ["O", "4a", 0.269, 0.5091, 0.1405]], "relaxed_in": "r²SCAN+U (U = 1 eV on V)", "before_relaxation": {"source": "a calculated one from the Open Quantum Materials Database", "space_group": "P4_122", "cell": {"a": 6.166, "c": 8.665}, "sites": [["Mg", "4c", 0.2501, 0.2501, 0.375], ["In", "4a", 0, 0.2594, 0], ["V", "4b", 0.5, 0.2594, 0], ["O", "8d", 0.0215, 0.2624, 0.749], ["O", "8d", 0.2634, 0.496, 0.9837]]}}, "values": {"formation_energy_eV_per_atom": -2.431, "energy_above_hull_meV_per_atom": 47, "band_gap_eV": 1.57, "gap_is_direct": false, "least_direct_gap_eV": 1.63, "density_g_per_cm3": 5.13, "volume_Å3_per_atom": 11.74, "magnetic_order": "ferromagnetic", "kind_of_order_is_decided_in_this_method": false, "net_moment_μB_per_formula_unit": 2.0, "dimensions_of_bonding": 3, "is_polar": false, "nearest_neighbours_Å": {"Mg–O": 2.0, "V–O": 2.01, "In–O": 2.16}, "neighbours": {"Mg": "4 O (2 at 2.00, 1 at 2.01 and 1 at 2.02 Å) [MgO₄ tetrahedron]", "In": "6 O at 2.16 to 2.19 Å [InO₆ octahedron, angles 82 to 97°]", "V": "6 O at 2.01 to 2.10 Å [VO₆ octahedron, angles 84 to 95°]", "O1 and O2": "1 Mg at 2.00 to 2.02 Å, 1 V at 2.05 to 2.10 Å and 2 In at 2.16 to 2.19 Å", "O3 and O4": "1 Mg at 2.00 to 2.01 Å, 2 V at 2.01 to 2.08 Å and 1 In at 2.16 to 2.19 Å"}, "shortest_distances_of_other_pairs_Å": {"V–V": 2.99, "In–V": 3.07, "In–In": 3.13, "Mg–V": 3.55, "Mg–In": 3.56, "Mg–Mg": 3.76}, "lowest_mixture_of_other_formulas": [{"formula": "MgV2O4", "space_group": "I4_1/a", "share_of_atoms": 0.5, "formation_energy_eV_per_atom": -2.7, "structure_is_from": "the Materials Project"}, {"formula": "In2O3", "space_group": "Ia-3", "share_of_atoms": 0.357, "formation_energy_eV_per_atom": -1.94, "structure_is_from": "the Materials Project"}, {"formula": "MgO", "space_group": "Fm-3m", "share_of_atoms": 0.143, "formation_energy_eV_per_atom": -3.047, "structure_is_from": "the Materials Project"}], "energy_above_that_mixture_meV_per_atom": 47}, "notes_on_the_results": {"notes": ["The crystal's structure is within 0.1 Å of space group P4_122.", "The crystal's relaxation began in space group P4_122 with 28 atoms in the primitive cell, and didn't keep that symmetry.", "Through its 4 O, Mg shares corners with 6 In and 6 V. Through its 6 O, In shares edges with 2 In and 4 V, and corners with 6 Mg. Through its 6 O, V shares edges with 4 In and 2 V, and corners with 6 Mg.", "The magnetic order is undecided, since the lowest states are too close to rank with confidence.", "The gap depends on the order: in r²SCAN+U and on the same k-points, another state, with opposed spins and no net moment, has a gap that is 0.11 eV wider.", "Occupations of the d shells' natural orbitals, out of 1 for each spin, with U = 1 eV on V: V, majority 0.99, 0.98, 0.28, 0.23, 0.14 and minority 0.23, 0.20, 0.09, 0.07 × 2.", "The electrons with a U may settle in several states, and this is the lowest that a search found in this cell. The orbitals with a U have less symmetry than the starting structure, and the atoms were free to follow.", "The band gap is indirect, from a point near k = (0.5, 0.5, 0.18) to a point near k = (0.5, 0, 0.39). Both edges of the gap belong to the majority spin. The least direct gap within one spin lies at a point near k = (0.5, 0.5, 0.28). Here k is in the reciprocal axes of the conventional cell."]}, "run_times": {"relaxation_and_ground_state": ["The learned potential PET-OMat, first guess at the structure, which DFT may not use (28 atoms): 10 s on 4 vCPUs (AMD EPYC).", "r²SCAN+U single point, 9 runs (28 atoms): from 22 s (36 k-points, light settings) to 90 s (3×3×3 k-mesh, spin-polarised, light settings) on 4 vCPUs (Intel Xeon), summing to 8.8 min.", "r²SCAN+U single point, 9 runs (spin-polarised, light settings): from 18 s to 45 s (both of those: 56 atoms, 16 k-points) on 16 vCPUs, summing to 4.5 min.", "r²SCAN+U search for the lowest filling of the orbitals, 3 runs (28 atoms, 8 k-points, spin-polarised, light settings): 67 s to 16 min each on 4 vCPUs (Intel Xeon), summing to 22 min.", "r²SCAN+U relaxation, 5 runs (spin-polarised): from 15 s (28 atoms, 36 k-points, 2 steps) to 76 s (56 atoms, 54 k-points, 2 steps) on 16 vCPUs (Intel Xeon), summing to 3.0 min.", "r²SCAN+U single point with band energies, 3 runs (28 atoms, 108 k-points, spin-polarised): from 16 s (bands at 6 k-points) to 57 s (bands at 49 k-points) on 16 vCPUs, summing to 2.0 min.", "Together these used 4.6 vCPU-hours."]}}